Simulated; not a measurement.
{"formula": "BeSn2F6", "space_group": "C2/c", "property": "relaxed structure and formation energy", "method": {"name": "r²SCAN+rVV10", "program": "dft", "known_error": "On layered crystals in our tests, it missed measured formation enthalpies by 0.08 eV per atom and volumes by 1.9% on average; but in 131 F-rich crystals, r²SCAN+rVV10, mostly without a U, made every volume smaller than the measured one, by 6% on average. Its competing phases and elements may have used any of our builds. Put on one zero, their energies agreed within 0.13 meV per atom in nine of ten, but about one magnetic run in fifty ended in another state."}, "notes": ["The values with spin–orbit coupling rest on a further run, with no atom moved. All the others leave it out.", "The hull is built from a list of measured and predicted phases of these elements, in the same method. Most of those were relaxed by a learned potential and then loosely by DFT, which in a few left the potential's cell as it was.", "A label such as F1 counts that element's sites, in the structure's order.", "The formation energy is relative to hcp Be, grey Sn and F₂ molecules.", "Our list of phases has no other structure of this formula, so none was compared.", "The gap of a halide in r²SCAN+rVV10 is typically 25 to 35% too narrow, by our tests."], "caution": "Some of these results are doubtful; see the notes after them.", "values": {"formation_energy_eV_per_atom": -2.796, "energy_above_hull_meV_per_atom": 10, "cohesive_energy_eV_per_atom": 4.59, "band_gap_eV": 4.5, "gap_is_direct": false, "least_direct_gap_eV": 4.63, "density_g_per_cm3": 4.47, "volume_Å3_per_atom": 14.87, "magnetic_order": "none", "formation_energy_with_spin_orbit_eV_per_atom": -2.788, "band_gap_with_spin_orbit_eV": 4.47, "least_direct_gap_with_spin_orbit_eV": 4.59, "dimensions_of_bonding": 2, "is_polar": false, "nearest_neighbours_Å": {"Be–F": 1.54, "Sn–F": 2.09}, "neighbours": {"Be": "4 F (2 at 1.54 and 2 at 1.56 Å) [BeF₄ tetrahedron, angles 106 to 114°]", "Sn": "5 F (4 at 2.09 to 2.42 and 1 at 2.78 Å) [2 more F at 3.17 to 3.24 Å]", "F1": "1 Be at 1.56 Å and 1 Sn at 2.14 Å", "F2": "3 Sn (1 at 2.09, 1 at 2.42 and 1 at 2.78 Å, the nearest two 109° apart)", "F3": "1 Be at 1.54 Å and 1 Sn at 2.21 Å"}, "shortest_distances_of_other_pairs_Å": {"Be–Sn": 3.53, "Sn–Sn": 3.67}, "lowest_mixture_of_other_formulas": [{"formula": "SnF2", "space_group": "Pbcn", "share_of_atoms": 0.667, "formation_energy_eV_per_atom": -2.446, "structure_is_from": "our own calculations"}, {"formula": "BeF2", "space_group": "P3_121", "share_of_atoms": 0.333, "formation_energy_eV_per_atom": -3.525, "structure_is_from": "the Materials Project"}], "energy_above_that_mixture_meV_per_atom": 10}, "structure": {"cell": {"a": 12.368, "b": 6.789, "c": 8.216, "beta": 129.12}, "sites": [["Be", "4e", 0, 0.0843, 0.25], ["Sn", "8f", 0.146, 0.352, 0.7159], ["F", "8f", 0.1006, 0.2225, 0.4418], ["F", "8f", 0.0703, 0.3802, 0.9699], ["F", "8f", 0.0929, 0.0452, 0.7283]], "relaxed_in": "r²SCAN+rVV10", "before_relaxation": {"source": "a calculated one from the Alexandria database", "space_group": "C2/c", "cell": {"a": 10.982, "b": 8.748, "c": 8.629, "beta": 124.93}, "sites": [["Be", "4e", 0, 0.0705, 0.25], ["Sn", "8f", 0.1466, 0.2741, 0.7067], ["F", "8f", 0.0852, 0.1735, 0.4284], ["F", "8f", 0.0917, 0.2992, 0.9387], ["F", "8f", 0.1164, 0.0358, 0.7484]]}}, "notes_on_the_results": {"notes": ["DFT reaches this structure both by itself and after a learned potential has taken the relaxation's first steps. No distortion of lower symmetry was looked for, except any that an order of spins or orbitals brings, so the crystal may be unstable against one.", "The crystal's relaxation moved far from the starting structure.", "Through its 4 F, Be shares corners with 4 Sn. Through its 5 F, Sn shares edges with 2 Sn, and corners with 2 Be and 2 Sn (Sn–F–Sn 123°).", "The strongest bonds, judged by their lengths, form layers, and the shortest contact between those is Sn–F at 3.17 Å.", "The SnF₂ in the mixture lies 5 meV per atom below a measured form, which is in space group C2/c (COD 1523455).", "No moments survive from a start with parallel spins.", "The band gap is indirect, from a point near k = (0.56, 0, −0.33) to a point near k = (0, 0.7, 0). The least direct gap lies at a point near k = (0.43, 0.06, −0.36). Here k is in the reciprocal axes of the conventional cell."]}, "run_times": {"relaxation_and_ground_state": ["The learned potential PET-MAD, first guess at the structure, which DFT may not use (18 atoms): 19 s on 4 vCPUs (Intel Xeon).", "r²SCAN+rVV10 single point, 2 runs (18 atoms, spin-polarised): 7 s (45 k-points) and 11 s (32 k-points) on 16 vCPUs (Intel Xeon).", "r²SCAN+rVV10 single point (18 atoms, 3×3×3 k-mesh): 11 s on 4 vCPUs (Intel Xeon).", "r²SCAN+rVV10 relaxation, 4 runs (18 atoms): from 7 s (3×3×3 k-mesh, 5 steps) to 26 s (24 k-points, 12 steps) on 16 vCPUs (Intel Xeon), summing to 65 s.", "r²SCAN+rVV10 single point with band energies, 3 runs (18 atoms, 45 k-points): from 8 s (bands at 45 k-points) to 17 s (bands at 70 k-points) on 16 vCPUs (Intel Xeon), summing to 33 s.", "r²SCAN+rVV10+SOC single point with band energies (18 atoms, 3×3×3 k-mesh, bands at 15 k-points): 15 s on 16 vCPUs (Intel Xeon).", "Together these used 37 vCPU-minutes."]}}